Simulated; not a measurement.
{"series": "Capture at the levels of S_O in α-Al₂O₃", "what_changes": "the charge", "about": "These values are gathered from the members' own records, and the series may have further members that aren't given here. A pair of members is compared in the methods that have both. The methods disagree on it if two put it in opposite orders, each by more than any stated margin, and it's otherwise too close to tell if one is within that margin. Signs are counted likewise. A percentage is null where the mean size is within the margin. Agreement between methods doesn't show that they're right.", "quantities": [{"quantity": "the level above the valence band, in eV", "methods_and_checks": ["DFT, in supercells of 120 to 224 sites, with the screened hybrid HSE06, r²SCAN with 1/ε∞ of exact exchange (DD-r²SCAN), the middle-range hybrid HISS and plain r²SCAN. Each has its own band edges and its own curves, along the line between the two charges' minima. A small v is a vacancy. HSE06's levels passed their lab check, missing 55 measured ones, mostly in Si, Ge and GaN, by 0.13 eV on average (10% of the gap), while HISS's and r²SCAN's failed it. HSE06's differences within a host missed by 0.14 eV, nearly their own mean size, its only three in oxides were about 0.4 eV too shallow, and no gate oxide or silicon nitride was checked."], "members": [{"member": "(+5/+4)", "note": "Its own record has further notes. In S_O(+5), S has left its site. In S_O(+4), S has left its site.", "HSE06": 1.02, "DD-r²SCAN": 2.07, "HISS": 1.59, "r²SCAN": 0.35}, {"member": "(+4/+3)", "note": "+3 is never the stable charge. Its own record has further notes. In S_O(+4), S has left its site. In S_O(+3), S has left its site.", "HSE06": 3.64, "DD-r²SCAN": 4.69, "HISS": 4.37, "r²SCAN": 2.61}, {"member": "(+2/+1)", "note": "+2 is never the stable charge. +1 is never the stable charge. Its own record has further notes.", "HSE06": 1.85, "DD-r²SCAN": 2.81, "HISS": 2.48, "r²SCAN": 0.82}, {"member": "(+1/0)", "note": "+1 is never the stable charge.", "HSE06": 1.76, "DD-r²SCAN": 2.74, "r²SCAN": 1.1}]}, {"quantity": "the mean of the two charges' relaxation energies, in eV", "methods_and_checks": ["DFT, in supercells of 120 to 224 sites, with the screened hybrid HSE06, r²SCAN with 1/ε∞ of exact exchange (DD-r²SCAN), the middle-range hybrid HISS and plain r²SCAN. Each has its own band edges and its own curves, along the line between the two charges' minima. A small v is a vacancy. These missed their lab check: 20 in HSE06, mostly in GaN, were too large by 0.17 eV on average (53% of their mean), as an offset and not a factor, though changes within a host were good to 28%."], "members": [{"member": "(+5/+4)", "note": "Its own record has further notes. In S_O(+5), S has left its site. In S_O(+4), S has left its site.", "HSE06": 1.48, "DD-r²SCAN": 1.61, "HISS": 1.61, "r²SCAN": 1.39}, {"member": "(+4/+3)", "note": "+3 is never the stable charge. Its own record has further notes. In S_O(+4), S has left its site. In S_O(+3), S has left its site.", "HSE06": 2.51, "DD-r²SCAN": 2.73, "HISS": 2.73, "r²SCAN": 2.44}, {"member": "(+2/+1)", "note": "+2 is never the stable charge. +1 is never the stable charge. Its own record has further notes.", "HSE06": 2.88, "DD-r²SCAN": 3.2, "HISS": 3.27, "r²SCAN": 2.49}, {"member": "(+1/0)", "note": "+1 is never the stable charge.", "HSE06": 1.19, "DD-r²SCAN": 1.29, "HISS": 1.3, "r²SCAN": 1.09}], "agreement": {"margin": 0.03, "all methods": {"on_each_member's_sign": {"disagree": 0}, "on_each_pair's_order": {"agree": 6, "disagree": 0}}, "DD-r²SCAN against HSE06": {"on_each_member's_sign": {"disagree": 0}, "on_each_pair's_order": {"agree": 6, "disagree": 0}, "mean_difference": 0.193, "mean_absolute_difference_as_percent_of_the_mean_size": 9.6, "mean_absolute_difference_in_changes_between_members_as_percent_of_their_mean_size": 12.3}, "HISS against HSE06": {"on_each_member's_sign": {"disagree": 0}, "on_each_pair's_order": {"agree": 6, "disagree": 0}, "mean_difference": 0.213, "mean_absolute_difference_as_percent_of_the_mean_size": 10.5, "mean_absolute_difference_in_changes_between_members_as_percent_of_their_mean_size": 15.2}, "r²SCAN against HSE06": {"on_each_member's_sign": {"disagree": 0}, "on_each_pair's_order": {"agree": 6, "disagree": 0}, "mean_difference": -0.162, "mean_absolute_difference_as_percent_of_the_mean_size": 8.1, "mean_absolute_difference_in_changes_between_members_as_percent_of_their_mean_size": 15.9}}}, {"quantity": "the classical barrier to capturing an electron, in eV, where the level is in the gap and the curves give one under 2.5", "methods_and_checks": ["DFT, in supercells of 120 to 224 sites, with the screened hybrid HSE06, r²SCAN with 1/ε∞ of exact exchange (DD-r²SCAN), the middle-range hybrid HISS and plain r²SCAN. Each has its own band edges and its own curves, along the line between the two charges' minima. A small v is a vacancy. These missed their lab check: half of 16 in HSE06 were 0.12 to 2.3 eV where the measured activation energy is under 0.09, so a high one doesn't show that the real capture is slow."], "members": [{"member": "(+5/+4)", "note": "Its own record has further notes. In S_O(+5), S has left its site. In S_O(+4), S has left its site. HSE06's is not found, as the level stops moving."}, {"member": "(+4/+3)", "note": "+3 is never the stable charge. Its own record has further notes. In S_O(+4), S has left its site. In S_O(+3), S has left its site. HSE06's, DD-r²SCAN's, HISS's and r²SCAN's rest on an extended curve."}, {"member": "(+2/+1)", "note": "+2 is never the stable charge. +1 is never the stable charge. Its own record has further notes."}, {"member": "(+1/0)", "note": "+1 is never the stable charge. HSE06's is over 2.5."}]}, {"quantity": "the classical barrier to capturing a hole, in eV, where the level is in the gap and the curves give one under 2.5", "methods_and_checks": ["DFT, in supercells of 120 to 224 sites, with the screened hybrid HSE06, r²SCAN with 1/ε∞ of exact exchange (DD-r²SCAN), the middle-range hybrid HISS and plain r²SCAN. Each has its own band edges and its own curves, along the line between the two charges' minima. A small v is a vacancy. These missed their lab check: half of 16 in HSE06 were 0.12 to 2.3 eV where the measured activation energy is under 0.09, so a high one doesn't show that the real capture is slow."], "members": [{"member": "(+5/+4)", "note": "Its own record has further notes. In S_O(+5), S has left its site. In S_O(+4), S has left its site.", "HSE06": 0.04, "DD-r²SCAN": 0.03, "HISS": 0.0}, {"member": "(+4/+3)", "note": "+3 is never the stable charge. Its own record has further notes. In S_O(+4), S has left its site. In S_O(+3), S has left its site.", "HSE06": 0.08, "r²SCAN": 0.0}, {"member": "(+2/+1)", "note": "+2 is never the stable charge. +1 is never the stable charge. Its own record has further notes.", "HSE06": 0.07, "DD-r²SCAN": 0.0, "HISS": 0.04}, {"member": "(+1/0)", "note": "+1 is never the stable charge. r²SCAN's rests on an extended curve.", "r²SCAN": 0.0}]}]}